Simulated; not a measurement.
{"material": "P3₁21 IrGe₄(10-11) on Im-3m W(100)", "family": "joints between two conductors", "design": {"substrate": "W", "film": "IrGe4", "fit": 1}, "method": "One abrupt interface between two stoichiometric slabs in vacuum, at 0 K, with the film strained to the substrate. Indices are on the axes of each space group's standard setting. Each crystal was relaxed beforehand in r²SCAN+rVV10 in VASP. The learned potential PET-MAD ranked its faces and endings, and with D3 chose the arrangement, and but for magnetic metals and some other magnets set the film's thinning and inner displacements and each slab's far face, which DFT holds as they are. r²SCAN+rVV10 in our DFT code (PAW, 480 eV, dipole correction) relaxed up to 6 Å on each side of the interface, and the same atoms of each slab alone, for up to three pairs of endings. The values are those of the pair with the highest work of separation less the cost of its two cuts, which is the potential's less what the bare slabs gain in DFT.", "check_against_measurements": {"summary": "The works were compared with published values for 30 pairs. The 6 pairs of solid elements, whose values rest on estimated surface energies, were 0.27 J/m² off (root mean square), but the 24 of a metal on a carbide, nitride or boride, mostly measured as liquid drops and then raised by 28% (the median by which the solid metals' calculated surface energies exceed their liquids' measured surface tensions), were 1.3 J/m² too high on average, and their differences hardly beat predicting none (1.15 against 1.26 J/m²). The work functions of 41 faces, nearly all of elements, were 0.31 eV off, and 0.11 eV too low on average. Works between other compounds, and the distance, are unchecked. About a fifth of the library was added after this comparison: most of its magnets, ordered alloys and semimetals, every crystal of over 24 atoms, and those with Pr, Nd or a noble gas.", "properties": {"work of separation": {"bar": "missed, with an error in a change of 1.18 J/m², against a bar of 0.45 and 1.44 for predicting no change", "least_change_taken_as_resolved": "1.45 J/m²"}, "contact potential": {"bar": "missed, with an error in a change of 0.41 eV, against a bar of 0.30 and 0.82 for predicting no change", "least_change_taken_as_resolved": "0.45 eV"}}}, "warnings": ["Nothing tests how far the two crystals would react in time, or whether this interface could be grown. Other faces, endings or oxygen contents can give very different values."], "caution": "Some of these results are doubtful; see the notes after them.", "substrate": {"formula": "W", "space_group": "Im-3m", "lattice_lengths_A": [3.159, 3.159, 3.159], "face": "(100)", "cells_in_the_ending": 1, "outer_planes_before_relaxing": "W, W at 1.6 Å", "bare_work_function_eV": 4.44}, "film": {"formula": "IrGe4", "space_group": "P3_121", "lattice_lengths_A": [6.206, 6.206, 7.779], "face": "(10-11)", "cells_in_the_ending": 1, "outer_planes_before_relaxing": "Ge₄, Ge₃ at 1.2 Å, Ge at 1.6 Å, Ir₃ at 2.2 Å", "on_the_relaxed_bare_face": "each element's outermost atom lies at a depth of 0.0 Å for Ge and 2.5 Å for Ir", "note": "The lattice lengths are the unstrained crystal's, and the bare levels the strained film's.", "bare_work_function_eV": 4.78}, "fit": "1 cell of IrGe₄(10-11) on 6 of W(100), with [1-210] along [001], in 59.9 Å² and 93 atoms; the film is strained by +1.8% and +0.2% in the plane and −0.6% along its normal", "values": {"work_of_separation_J_per_m2": 4.15, "shortest_distance_across_A": 2.59, "contact_potential_eV": 0.35}, "standard_errors": {"work_of_separation_J_per_m2": 0.01, "contact_potential_eV": 0.05, "shortest_distance_across_A": 0.05}, "definitions": {"work_of_separation_J_per_m2": "The energy to part the interface into two relaxed slabs, with the film still strained.", "shortest_distance_across_A": "The shortest distance between an atom of the substrate and one of the film.", "contact_potential_eV": "The film's work function less the substrate's, on the bare faces that join.", "standard_errors": "Rough allowances for tied endings, a field in a slab, charge in r²SCAN's bands or a semimetal's gap on the k-mesh. They aren't statistical, and leave out the method's own error."}, "search": ["the learned potential PET-MAD, with D3's dispersion, relaxed 32 placings of 2 pairs of endings, and has a work of separation of 4.28 J/m² for this one", "IrGe₄ ends, before relaxing and in one cell of its face, in Ge₄, Ge₃ at 1.2 Å, Ge at 1.6 Å, Ir₃ at 2.2 Å", "IrGe₄ is chiral, and the search may have laid it in either hand"], "other_endings": ["in the same DFT with IrGe₄ ending in Ge₃, Ge at 0.5 Å, Ir₃ at 1.1 Å, Ge at 1.7 Å, which ranks 0.02 J/m² behind: contact potential +0.24 eV and work of separation 4.14 J/m², with a bare work function of 4.68 eV for IrGe₄ and Ge–W nearest across (its joined cell's furthest atom, of Ge, moved 2.23 Å; less sure, for a rearranged joined cell)", "another pair of endings ties with the first, in this ranking or in the potential's alone, so its values could have come first"], "bonding": "shortest distance across 2.59 Å (Ge–W, the film's atom first); contacts within 1.17 times their covalent radii and 0.7 Å of both atoms' shortest: Ge–W 46.8 per nm² at 2.59–3.02 Å", "structure": {"cell_A": [[-6.318, 0.0, 0.0], [-3.159, -9.477, 0.0], [0.0, 0.0, 38.4]], "symbols": "W W W W W W W W W W W W W W W W W W W W W W W W W W W W W W W W W W W W W W W W W W W W W W W W Ge Ge Ge Ge Ir Ir Ir Ge Ge Ge Ge Ge Ge Ge Ge Ge Ge Ge Ge Ir Ir Ir Ge Ge Ge Ge Ge Ge Ge Ge Ge Ge Ge Ge Ir Ir Ir Ge Ge Ge Ge Ge Ge Ge Ge", "substrate_atoms": 48, "positions_from_the_learned_potential_A": [[-4.73, -4.74, 7.0], [-6.32, -3.16, 8.4], [-4.74, -4.74, 10.05], [-6.32, -3.16, 11.59], [-4.74, -4.74, 13.2], [-6.32, -3.16, 14.74], [-4.73, -4.74, 16.39], [-6.28, -6.27, 17.94], [-4.73, -1.58, 7.0], [-9.47, -9.48, 8.4], [-4.74, -1.58, 10.05], [-6.32, -0.0, 11.59], [-4.74, -1.58, 13.19], [-3.16, -9.47, 14.74], [-4.74, -1.57, 16.3], [-6.32, -3.14, 17.8], [-7.89, -4.74, 7.0], [-3.16, -3.16, 8.4], [-7.9, -4.74, 10.05], [-3.16, -3.16, 11.59], [-7.9, -4.74, 13.19], [-3.16, -3.16, 14.75], [-1.58, -4.74, 16.34], [-3.16, -6.31, 17.94], [-1.57, -1.58, 7.0], [-6.32, -9.48, 8.4], [-1.58, -1.58, 10.05], [-3.16, -0.0, 11.59], [-1.58, -1.58, 13.19], [-6.32, -9.47, 14.74], [-1.58, -1.6, 16.33], [-3.2, -3.15, 17.91], [-4.73, -7.9, 7.0], [-6.32, -6.32, 8.4], [-4.74, -7.9, 10.05], [-6.32, -6.32, 11.59], [-4.74, -7.89, 13.2], [-6.32, -6.31, 14.76], [-4.74, -7.89, 16.34], [-3.17, -0.02, 17.83], [-7.89, -7.9, 7.0], [-3.16, -6.32, 8.4], [-7.9, -7.9, 10.05], [-3.16, -6.32, 11.59], [-7.9, -7.89, 13.2], [-3.16, -6.31, 14.76], [-7.9, -7.86, 16.35], [-3.17, -9.47, 17.83], [-3.85, -3.42, 31.4], [-2.39, -6.8, 30.99], [-5.85, -5.37, 31.15], [-6.81, -8.58, 30.85], [-4.65, -1.28, 30.33], [-1.74, -4.47, 30.31], [-4.67, -7.43, 30.22], [-0.59, -0.29, 30.19], [-5.98, -3.2, 29.51], [-2.38, -2.07, 29.56], [-3.97, -5.13, 29.29], [-4.57, -0.12, 28.2], [-3.18, -7.64, 28.2], [-6.12, -7.62, 28.19], [-7.64, -5.6, 28.18], [-0.78, -0.52, 27.15], [-5.64, -3.58, 26.99], [-2.75, -2.45, 26.98], [-3.8, -5.37, 26.65], [-4.68, -7.71, 26.1], [-4.87, -1.34, 26.02], [-1.52, -4.44, 25.95], [-6.96, -6.76, 25.44], [-2.76, -0.21, 25.11], [-8.79, -8.56, 25.08], [-0.79, -2.18, 24.96], [-4.55, -6.53, 23.91], [-6.4, -4.55, 23.8], [-2.95, -4.53, 23.85], [-4.57, -2.59, 23.87], [-7.08, -7.06, 22.54], [-2.6, -0.45, 22.39], [-9.02, -8.91, 22.51], [-0.84, -2.26, 21.73], [-7.86, -4.68, 21.8], [-4.82, -7.7, 21.8], [-4.78, -1.5, 21.75], [-3.79, -3.63, 20.75], [-2.86, -6.56, 20.86], [-5.61, -5.49, 20.51], [-7.84, -7.96, 19.24], [-1.58, -4.63, 19.27], [-4.79, -1.56, 19.3], [-1.58, -1.56, 19.3], [-4.78, -8.01, 19.33]], "relaxed_positions_A": [[-4.73, -4.74, 7.0], [-6.32, -3.16, 8.4], [-4.74, -4.74, 10.05], [-6.32, -3.16, 11.59], [-4.74, -4.74, 13.19], [-6.32, -3.16, 14.73], [-4.72, -4.75, 16.35], [-6.27, -6.28, 17.9], [-4.73, -1.58, 7.0], [-9.47, -9.48, 8.4], [-4.74, -1.58, 10.05], [-6.32, 0.0, 11.59], [-4.74, -1.58, 13.19], [-3.16, -9.47, 14.74], [-4.74, -1.57, 16.31], [-6.29, -3.17, 17.81], [-7.89, -4.74, 7.0], [-3.16, -3.16, 8.4], [-7.9, -4.74, 10.05], [-3.16, -3.16, 11.59], [-7.9, -4.74, 13.19], [-3.16, -3.16, 14.74], [-1.58, -4.75, 16.33], [-3.17, -6.31, 17.91], [-1.57, -1.58, 7.0], [-6.32, -9.48, 8.4], [-1.58, -1.58, 10.05], [-3.16, 0.0, 11.59], [-1.58, -1.58, 13.2], [-6.32, -9.47, 14.74], [-1.58, -1.59, 16.34], [-3.21, -3.17, 17.88], [-4.73, -7.9, 7.0], [-6.32, -6.32, 8.4], [-4.74, -7.9, 10.05], [-6.32, -6.32, 11.59], [-4.74, -7.9, 13.2], [-6.32, -6.32, 14.75], [-4.74, -7.91, 16.35], [-3.17, -0.04, 17.85], [-7.89, -7.9, 7.0], [-3.16, -6.32, 8.4], [-7.9, -7.9, 10.05], [-3.16, -6.32, 11.59], [-7.9, -7.9, 13.2], [-3.16, -6.32, 14.75], [-7.91, -7.88, 16.36], [-3.15, -9.49, 17.85], [-3.89, -3.38, 31.44], [-2.43, -6.76, 31.04], [-5.9, -5.34, 31.2], [-6.85, -8.54, 30.9], [-4.69, -1.24, 30.37], [-1.79, -4.43, 30.35], [-4.71, -7.4, 30.26], [-0.64, -0.25, 30.24], [-6.02, -3.16, 29.55], [-2.42, -2.03, 29.61], [-4.01, -5.1, 29.33], [-4.62, -0.09, 28.24], [-3.23, -7.6, 28.24], [-6.16, -7.59, 28.24], [-7.69, -5.56, 28.23], [-0.82, -0.48, 27.2], [-5.69, -3.54, 27.04], [-2.79, -2.41, 27.03], [-3.85, -5.34, 26.69], [-4.72, -7.67, 26.15], [-4.92, -1.3, 26.07], [-1.56, -4.41, 26.0], [-7.01, -6.72, 25.49], [-2.81, -0.18, 25.15], [-8.83, -8.52, 25.12], [-0.84, -2.14, 25.01], [-4.56, -6.52, 23.94], [-6.43, -4.52, 23.83], [-2.95, -4.5, 23.86], [-4.61, -2.56, 23.89], [-7.04, -6.97, 22.54], [-2.66, -0.38, 22.52], [-9.09, -8.93, 22.6], [-0.84, -2.23, 21.67], [-7.88, -4.64, 21.79], [-4.8, -7.68, 21.8], [-4.79, -1.45, 21.78], [-3.78, -3.61, 20.81], [-2.81, -6.6, 20.89], [-5.6, -5.46, 20.51], [-7.82, -7.91, 19.24], [-1.6, -4.65, 19.27], [-4.77, -1.62, 19.33], [-1.58, -1.62, 19.28], [-4.77, -7.98, 19.34]], "largest_force_eV_per_A": 0.036}, "notes_on_the_results": {"warnings": ["The joined cell has rearranged, moving an atom of Ge in IrGe₄ by 1.8 Å, and another search could end elsewhere."]}, "run_times": ["structure search with the learned potential PET-MAD and D3 (93 atoms): 145 s on 16 vCPUs (Intel Xeon).", "r²SCAN+rVV10 relaxation of a slab in our DFT code, 5 runs (45 to 93 atoms): 54 to 260 s each on 16 vCPUs (AMD EPYC).", "r²SCAN+rVV10 single point of a slab in our DFT code, 5 runs (45 to 93 atoms): 44 to 279 s each on 16 vCPUs (AMD EPYC)."]}